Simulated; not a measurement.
{"title": "A matched pair for the selective deposition of Mo: Mo(CO)₆, with no inhibitor, on Cu(110) and on SiO₂", "precursor": "Mo(CO)₆ [hexacarbonylmolybdenum]", "co-reactant": "H₂ [hydrogen]", "series": ["Selective deposition: Mo(CO)₆ [hexacarbonylmolybdenum], with no inhibitor, on two surfaces. The first is each member in turn, and the second is amorphous SiO₂ with 4.1 OH per nm²", "Selective deposition: each precursor, with no inhibitor, on two surfaces. The first is bare Cu(110), and the second is amorphous SiO₂ with 4.1 OH per nm²"], "method": "Plane-wave PAW DFT, on periodic slabs. Learned potentials quenched any glass and proposed the poses and paths, and r²SCAN+rVV10 refined the lowest, so it gives the structures, bond lengths and charges. The other functionals' energies are single points on those structures, with hybrids only where the slab has a gap. A lower pose or path may exist, and only a few sorts of first reaction were searched.", "known_errors": "Such calculations failed our test of whether they predict a measured selectivity. A kinetic rule, which we fixed beforehand, turned their energies into a call of growth on one surface, on the other, or with no selectivity. It was right for 22 of 50 published cases (44%), where always saying “no selectivity” is right for 25. Of the 25 selective cases it got 6 and had 3 backwards, and it called 9 of the other 25 selective. Where all the functionals agreed it was right for 19 of 38. On 24 further cases it got 11, as does that same guess. This tests the slabs, the energies and that rule together, and says nothing of any one energy's accuracy. The simpler comparisons of rates that are given here weren't tested themselves, and neither they nor the methods' agreement should be read as a forecast of whether or where a film grows. Each surface is one small, ideal patch, which is taken to stay as it is. A rate is that of the most reactive site that was found, however scarce, so a face with few such sites can seem as reactive as one with many. Steps, grain boundaries, dirt, later reactions, the precursor's decomposition in the gas and the growth of nuclei are left out, so a ratio of first steps' rates isn't a film's selectivity. This method's transition states missed our check against measurements: r²SCAN+rVV10 put 18 of 19, mostly of small molecules on silicon and metals, lower against the gas than experiments do, and was off by 0.38 eV on average (76% of their mean size, or 3.7 decades in a rate at 250 °C), and rev-vdW-DF2 by 0.30 eV (59%). A second check judged r²SCAN+rVV10's mean errors by pass marks that we fixed beforehand. Its measurements are mostly of small molecules, and its desorptions mostly of weakly bound ones, near 200 K. The 55 free-energy barriers to desorption from metals were 22% off, mostly too high, which passes, but is no better than guessing one value for all (rev-vdW-DF2 was 30% off, mostly too low, and misses). Without Au and Ag r²SCAN+rVV10's error is 32%, which would miss. The 31 on bare oxides and graphite were 18% off, which passes (rev-vdW-DF2 was 29% off, and misses). The 20 prefactors of desorption were 1.5 decades off, mostly too high, which only just passes, but is no better than guessing one value for all. The 16 free-energy barriers to a first reaction on metals were 26% off, mostly too low, which misses (rev-vdW-DF2 was 26% off, mostly too low, and misses). The 14 free-energy barriers to a layer's decomposition on metals were 51% off, mostly too high, which misses, and is no better than guessing one value for all (rev-vdW-DF2 was 50% off, and misses). The worst was four times too high, in a perfect layer that left its fragments no free site, and 3 more layers gave no value. The 10 chances that a precursor reacts at a collision were 4.2 decades off, too high in 8, which misses, and is no better than guessing one value for all (rev-vdW-DF2 was 4.0 decades off, too high in 8, and misses). About half of those references are our estimates from the dose that saturates a face, whereas the calculation is for its best site. The 12 chances that H₂ or CH₄ reacts at a collision with a metal were 1.6 decades off, too high in 12, which passes (rev-vdW-DF2 was 1.0 decades off, too high in 10, and passes). The 43 full layers' densities were 27% off, which misses. On metals the outcome was right for 42 of 43 molecules that react on heating, and 18 of 27 that leave whole, which misses. Another 5 of its slowest cases hadn't ended. No rate was checked for a precursor of Mo, Ru or Hf, on a native oxide, or for any precursor on a layer. The SiO₂ slab isn't in its lowest form. The values here count from the slab as it was prepared, unless they say otherwise.", "definitions": "Energies are electronic ones, in eV, with no zero-point term. A binding energy, a top and a reaction energy count from the surface and the molecule apart, and are negative where they lie lower. A reaction's top is its highest saddle, or what stands in for one, and its products may lie higher still. Its barrier is that top above the whole molecule's bound state, as it's given. No barrier was searched between that state and the gas or a path's start, so the desorption barrier is taken as the binding's size. A reaction's values are those of the site where its path was followed, and its product may lie lower at another. A table of the fastest reaction's rates takes each method's own fastest at each temperature. Where an earlier saddle is given, though, it does lie between the gas and the bound state, and the top is the highest after it. A star marks what is bound to the surface, and ·H a molecule or ligand that has taken up a hydrogen.", "rates": {"about": "Rates are by transition-state theory, from each named method's energies on r²SCAN+rVV10's structures, with a value for each temperature. The spread is the range of the methods' logarithms. rev-vdW-DF2 and optB88-vdW are close kin, so their agreement shows little. Gases are ideal, with their translation, rigid rotation, symmetry number and spin. Calculated vibrations are r²SCAN+rVV10's harmonic ones, of the whole molecule and of the surface's light atoms that it engages. A small imaginary one counts as real, and any under 50 cm⁻¹ is raised to that. Estimated vibrations come from a rule of ours, which turns a gas's rigid motions into soft vibrations and is fitted to calculated ones, so their prefactors are only typical ones. On 919 calculated states, most of them outside that fit, it misses the free energy's thermal part by 12% on average (about 13-fold in a rate at 280 °C), and by far more with bulky ligands, so it's shifted to match a like calculated state where there is one. Every site is taken to cover 0.2 nm², to match the calculated one, to ignore its neighbours and to trap each molecule that strikes it while it's empty. Desorption follows from that by detailed balance. Where an earlier saddle lies between the gas and the bound molecule, desorption has to cross that too. “At once” marks a constant over kT/h, about 10¹³ s⁻¹, where this theory fails and no spread is given. A reaction's rate is how fast an unreacted site is converted for good, if that were its only reaction. A product can fall back until its by-product leaves, or until a further step uses it up, which is assumed to take a second. Only the time that a site spends unreacted is counted, so a rate can exceed that step's. An H atom that splits off an arriving molecule on a metal is assumed not to return. The rate includes the wait for a molecule, so it can't exceed the collisions, and methods that all reach that limit may still differ on the barrier. Tunnelling, other conformers and a weakly bound molecule's free gliding are left out, so the spread isn't the whole error. These are single steps on an ideal face, and not rates of growth.", "celsius": [150, 250, 350], "pressures_Pa": {"precursor": 10, "co-reactant": 100}}, "surfaces": {"Cu(110)": {"is": "bare Cu(110)", "work_function_eV": {"r²SCAN+rVV10": 4.54}}, "SiO₂": {"is": "amorphous SiO₂ with 4.1 OH per nm²", "note": "This is one patch of 1.5 nm² of one glass, whose sites differ from each other and from other patches'. It has strained small rings, and hollows about 5 Å deep.", "slab's_band_edges_from_the_vacuum_eV": {"r²SCAN+rVV10": {"highest_filled": -8.15, "lowest_empty": -1.93}, "HSE06-D3(BJ)": {"highest_filled": -9.09, "lowest_empty": -1.75}}}}, "precursor_on_the_clean_surfaces": {"Cu(110)": {"cell": "1.08 nm², 72 atoms before the gas, 4×4 k-points and 540 eV", "whole_molecule": {"held_by": "2 bonds between its C and the face's Cu, 2 bonds between its Mo and the face's Cu and 2 bonds between its O and the face's Cu", "shortest_distances_Å": {"its C to the face's Cu": 1.92, "its Mo to the face's Cu": 2.89, "its O to the face's Cu": 2.17}, "its_most_stretched_bond": "Mo–C, by 9%", "bader_charge_of_the_bound_molecule_e": -0.56, "binding_energy_eV": {"r²SCAN+rVV10": -1.36, "rev-vdW-DF2": -0.61, "optB88-vdW": -0.62, "spread": "0.75 eV (55%)"}, "vibrations": "calculated", "desorption": {"log10_prefactor_per_second_at_250_C": 13.4, "log10_rate_constant_per_second": {"r²SCAN+rVV10": [1.7, 4.0, 5.5], "rev-vdW-DF2": [7.0, 8.2, 9.0], "optB88-vdW": [8.8, 9.6, 10.2], "spread": [7.1, 5.6, 4.7]}}}, "fastest_reaction_by_r²SCAN+rVV10_at_250_C": {"equation": "Mo(CO)₆ → MoC₅O₅* + CO*", "doubts": ["Some of these results are doubtful; see the notes after them."], "sort": "a reaction in which its Mo–C bond parts", "lengths_at_its_top_Å": {"Mo–C, parting": 2.69}, "bader_charge_of_the_gas's_atoms_at_its_end_e": -0.62, "earlier_saddle_on_the_way_to_the_bound_molecule_eV": {"r²SCAN+rVV10": -0.45, "rev-vdW-DF2": -0.13, "optB88-vdW": -0.29, "spread": "0.32 eV (71%)"}, "barrier_eV": {"r²SCAN+rVV10": 0.07, "rev-vdW-DF2": 0.12, "optB88-vdW": 0.12, "spread": "0.05 eV"}, "top_eV": {"r²SCAN+rVV10": -1.29, "rev-vdW-DF2": -0.49, "optB88-vdW": -0.5, "spread": "0.80 eV (62%)"}, "reaction_energy_eV": {"r²SCAN+rVV10": -3.01, "rev-vdW-DF2": -2.22, "optB88-vdW": -2.17, "spread": "0.84 eV (28%)"}, "vibrations": "calculated and estimated", "log10_prefactor_per_second_at_250_C": 13.5, "notes_on_the_results": {"doubts": ["The bound molecule, or a like form of it, lies on its path, past a saddle at -0.45 eV in r²SCAN+rVV10. That saddle counts in the rate from the gas and in desorption, though another way in might be lower. The top that is given is the highest after it, and its vibrations are estimated.", "Its reaction energy is that of a lower form of the product, to which no way was calculated."]}}, "log10_rate_of_the_fastest_reaction_per_site_per_second": {"r²SCAN+rVV10": [3.8, 3.1, 2.6], "rev-vdW-DF2": [0.2, 0.0, 0.0], "optB88-vdW": [2.1, 1.6, 1.3], "spread": [3.6, 3.1, 2.6]}, "other_reactions": [{"equation": "Mo(CO)₆ → Mo(CO)₅* + CO*", "r²SCAN+rVV10": {"reaction_energy_eV": -3.1}, "notes_on_the_results": {"doubts": ["No path was found."]}}]}, "SiO₂": {"cell": "1.45 nm², 101 atoms before the gas, 1×1 k-points and 540 eV", "whole_molecule": {"held_by": "2 hydrogen bonds between its O and the face's H", "shortest_distances_Å": {"its O to the face's H": 1.9}, "bader_charge_of_the_bound_molecule_e": 0.0, "binding_energy_eV": {"r²SCAN+rVV10": -0.76, "rev-vdW-DF2": -0.64, "optB88-vdW": -0.95, "HSE06-D3(BJ)": -0.89, "ωB97M-V": -0.78, "spread": "0.31 eV (41%)"}, "vibrations": "calculated", "desorption": {"log10_prefactor_per_second_at_250_C": 17.6, "log10_rate_constant_per_second": {"r²SCAN+rVV10": [9.9, 11.4, 12.3], "rev-vdW-DF2": [11.3, 12.5, "at once"], "optB88-vdW": [7.5, 9.5, 10.8], "HSE06-D3(BJ)": [8.3, 10.1, 11.3], "ωB97M-V": [9.6, 11.1, 12.2], "spread": [3.8, 3.0, null]}}}, "fastest_reaction_by_r²SCAN+rVV10_at_250_C": {"equation": "Mo(CO)₆ → Mo(CO)₅* + CO", "sort": "loss of its CO to the gas", "lengths_at_its_top_Å": {"Mo–C, parting": 3.02, "Mo–O, forming": 2.88}, "barrier_eV": {"r²SCAN+rVV10": 1.13, "rev-vdW-DF2": 1.16, "optB88-vdW": 1.09, "HSE06-D3(BJ)": 1.14, "ωB97M-V": 0.99, "spread": "0.17 eV (15%)"}, "top_eV": {"r²SCAN+rVV10": 0.37, "rev-vdW-DF2": 0.52, "optB88-vdW": 0.14, "HSE06-D3(BJ)": 0.25, "ωB97M-V": 0.22, "spread": "0.38 eV (103%)"}, "reaction_energy_with_the_by_product_in_the_gas_eV": {"r²SCAN+rVV10": 0.25, "rev-vdW-DF2": 0.41, "optB88-vdW": 0.06, "HSE06-D3(BJ)": 0.16, "ωB97M-V": 0.05, "spread": "0.36 eV (144%)"}, "desorption_barrier_of_the_by_product_eV": {"r²SCAN+rVV10": 0.11, "rev-vdW-DF2": 0.09, "optB88-vdW": 0.14, "HSE06-D3(BJ)": 0.12, "ωB97M-V": 0.11, "spread": "0.05 eV (45%)"}, "vibrations": "calculated", "log10_prefactor_per_second_at_250_C": 13.3}, "log10_rate_of_the_fastest_reaction_per_site_per_second": {"r²SCAN+rVV10": [-5.7, -4.7, -4.0], "rev-vdW-DF2": [-7.4, -6.1, -5.2], "optB88-vdW": [-2.9, -2.5, -2.1], "HSE06-D3(BJ)": [-4.2, -3.5, -3.0], "ωB97M-V": [-3.8, -3.2, -2.7], "spread": [4.5, 3.6, 3.1]}}}, "co_reactant_on_the_clean_surface": {"Cu(110)": {"cell": "1.08 nm², 72 atoms before the gas, 4×4 k-points and 510 eV", "whole_molecule": {"held_by": "no bond or hydrogen bond, going by distances", "shortest_distances_Å": {"its H to the face's Cu": 1.76}, "its_most_stretched_bond": "H–H, by 7%", "bader_charge_of_the_bound_molecule_e": -0.01, "binding_energy_eV": {"r²SCAN+rVV10": -0.17, "rev-vdW-DF2": -0.02, "optB88-vdW": 0.02, "spread": "0.19 eV (112%)"}, "vibrations": "calculated", "desorption": {"log10_rate_constant_per_second": {"r²SCAN+rVV10": ["at once", "at once", "at once"], "rev-vdW-DF2": ["at once", "at once", "at once"], "optB88-vdW": ["at once", "at once", "at once"]}}}, "fastest_reaction_by_r²SCAN+rVV10_at_250_C": {"equation": "H₂ → H* + H*", "doubts": ["Some of these results are doubtful; see the notes after them."], "sort": "scission of its H–H bond", "lengths_at_its_top_Å": {"H–H, parting": 1.34}, "bader_charge_of_the_gas's_atoms_at_its_end_e": -0.58, "barrier_eV": {"r²SCAN+rVV10": 0.45, "rev-vdW-DF2": 0.52, "optB88-vdW": 0.57, "spread": "0.12 eV (27%)"}, "top_eV": {"r²SCAN+rVV10": 0.28, "rev-vdW-DF2": 0.49, "optB88-vdW": 0.59, "spread": "0.31 eV (111%)"}, "reaction_energy_eV": {"r²SCAN+rVV10": -0.62, "rev-vdW-DF2": -0.31, "optB88-vdW": -0.25, "spread": "0.37 eV (60%)"}, "vibrations": "calculated", "log10_prefactor_per_second_at_250_C": 12.6, "notes_on_the_results": {"doubts": ["By r²SCAN+rVV10 at 250 °C its H could return within a second, so its rate holds only if that H is carried off."]}}, "log10_rate_of_the_fastest_reaction_per_site_per_second": {"r²SCAN+rVV10": [1.2, 1.8, 2.2], "rev-vdW-DF2": [-1.3, -0.3, 0.5], "optB88-vdW": [-2.4, -1.2, -0.3], "spread": [3.6, 3.0, 2.5]}}}, "co_reactant_on_what_the_precursor_leaves_at_250_C": {"SiO₂": {"the_fragment": "It's the product of Mo(CO)₆ → Mo(CO)₅* + CO. The fragment is taken as given. By r²SCAN+rVV10 at 250 °C and 10 Pa it forms at 10^-4.7 s⁻¹ for each site. An atom that is called the face's may be the fragment's.", "cell": "1.45 nm², 112 atoms before the gas, 1×1 k-points and 540 eV", "doubts": ["Some of these results are doubtful; see the notes after them."], "whole_molecule": {"held_by": "no bond or hydrogen bond, going by distances", "shortest_distances_Å": {"its H to the face's Si": 3.43}, "bader_charge_of_the_bound_molecule_e": 0.0, "binding_energy_eV": {"r²SCAN+rVV10": -0.07, "rev-vdW-DF2": -0.12, "optB88-vdW": -0.1, "HSE06-D3(BJ)": -0.1, "ωB97M-V": -0.05, "spread": "0.07 eV"}, "vibrations": "calculated", "desorption": {"log10_prefactor_per_second_at_250_C": 11.3, "log10_rate_constant_per_second": {"r²SCAN+rVV10": [11.5, 11.5, 11.5], "rev-vdW-DF2": [10.9, 11.0, 11.0], "optB88-vdW": [11.2, 11.2, 11.2], "HSE06-D3(BJ)": [11.1, 11.2, 11.2], "ωB97M-V": [11.7, 11.7, 11.6], "spread": [0.8, 0.7, 0.6]}}}, "fastest_reaction_by_r²SCAN+rVV10_at_250_C": {"equation": "Mo(CO)₅* + H₂ → Mo(CO)₅(H₂), which leaves the face", "sort": "displacement of the whole fragment from the face", "lengths_at_its_top_Å": {"Mo–O, parting": 3.05, "Mo–H, forming": 2.65}, "barrier_eV": {"r²SCAN+rVV10": 0.42, "rev-vdW-DF2": 0.44, "optB88-vdW": 0.45, "HSE06-D3(BJ)": 0.39, "ωB97M-V": 0.41, "spread": "0.06 eV (14%)"}, "top_eV": {"r²SCAN+rVV10": 0.35, "rev-vdW-DF2": 0.31, "optB88-vdW": 0.36, "HSE06-D3(BJ)": 0.29, "ωB97M-V": 0.36, "spread": "0.07 eV (20%)"}, "reaction_energy_with_the_by_product_in_the_gas_eV": {"r²SCAN+rVV10": 0.83, "rev-vdW-DF2": 0.69, "optB88-vdW": 1.06, "HSE06-D3(BJ)": 0.88, "ωB97M-V": 0.79, "spread": "0.37 eV (45%)"}, "desorption_barrier_of_the_by_product_eV": {"r²SCAN+rVV10": 0.82, "rev-vdW-DF2": 0.72, "optB88-vdW": 0.97, "HSE06-D3(BJ)": 0.97, "ωB97M-V": 0.81, "spread": "0.25 eV (30%)"}, "vibrations": "calculated", "log10_prefactor_per_second_at_250_C": 10.7}, "log10_rate_of_the_fastest_reaction_per_site_per_second": {"r²SCAN+rVV10": [0.0, 1.2, 1.9], "rev-vdW-DF2": [0.7, 1.6, 2.2], "optB88-vdW": [-2.5, -0.1, 1.4], "HSE06-D3(BJ)": [-0.3, 1.5, 2.3], "ωB97M-V": [0.1, 1.2, 1.9], "spread": [3.2, 1.7, 0.9]}, "other_reactions": [{"equation": "Mo(CO)₅* + H₂ → Mo(CO)₄(H₂)* + CO", "doubts": ["Some of these results are doubtful; see the notes after them."], "r²SCAN+rVV10": {"top_eV": 1.08, "reaction_energy_with_the_by_product_in_the_gas_eV": 0.98}, "notes_on_the_results": {"doubts": ["Its saddle is DFT's version of a proposed path's top, and wasn't joined to the reactants and the product, so a higher one may lie on the way."]}}], "notes_on_the_results": {"doubts": ["D3's coefficients for Mo switch near these structures, by a step of about 0.08 eV for each such atom, so HSE06-D3(BJ)'s values are less sure."]}}}, "comparison": {"about": "These are calculated steps on ideal slabs, and no forecast of whether or where a film grows, even where the methods agree. A rule that we built on such steps called 22 of 50 published cases of selective deposition rightly (44%), where always saying “no selectivity” gets 25. What follows comes from the same states as the rates above. The precursor's uptake is how often an empty site gains it for at least a second. Where the bound molecule stays that long, every collision is assumed to count, less any that a calculated saddle before that state turns back. Otherwise it's the collisions times the chance of its likeliest reaction that leaves its central atom there. It has a range where a product can fall back or carry that atom off, or where the whole molecule, if it ignored its neighbours, would fill most sites but leaves within a second, as the further step that uses that state up takes a second or no time. Where r²SCAN+rVV10 has a by-product leave within that second, its calculated exit is the further step, and gives no range.", "log10_of_the_precursor's_uptake_on_Cu(110)_over_that_on_SiO₂": {"r²SCAN+rVV10": [9.5, 7.8, 6.6], "rev-vdW-DF2": [7.6, 6.2, 5.2], "optB88-vdW": [5.1, 4.1, 3.4], "spread": [4.4, 3.7, 3.2]}, "at_250_C": "By r²SCAN+rVV10, on Cu(110) the precursor is taken up by reacting (Mo(CO)₆ → MoC₅O₅* + CO*), at about 10^3 s⁻¹. On SiO₂ the precursor is taken up by reacting (Mo(CO)₆ → Mo(CO)₅* + CO), at about 10^-5 s⁻¹. Its calculated uptake is at least tenfold faster on Cu(110) by all 3 methods."}, "run_times": {"about": "Measured hours of all the calculations that this pair draws on, most of which other records share. A card is a GPU.", "programs": ["dft", "dft", "PET-MAD-S 1.6.0", "simple-dftd3 1.7"], "r²SCAN+rVV10": {"core_hours": 1387.78}, "rev-vdW-DF2": {"core_hours": 60.29}, "optB88-vdW": {"core_hours": 118.99}, "HSE06-D3(BJ)": {"core_hours": 7.72, "card_hours": 0.04}, "ωB97M-V": {"core_hours": 40.62, "card_hours": 0.08}, "searches, and other runs": {"core_hours": 158.56, "card_hours": 0.1}}}